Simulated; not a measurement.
{"title": "On amorphous GaF₃, Sn(acac)₂ hands one acac to one Ga atom, and leaves with one of the surface's halogen atoms", "sort": "barrier of a ligand exchange", "process": "A model of a step in thermal atomic layer etching. Materials and reagents are varied systematically, so this pair needn't be a known or workable etch.", "equation": "F* + Sn(acac)₂ → acac* + SnF(acac)", "notation": "A star marks what is bound to the surface. Each gas is the one written molecule, though some would condense or form dimers, as those of Al and Ga do strongly. acac is acetylacetonate.", "surface": "amorphous GaF₃. The reacting atom is one of the top Ga atoms, chosen for its low coordination. It starts with 5 F as neighbours, of which 1 F is terminal. Only paths that hand the ligand to that atom were searched.", "series": [{"series": "On fluorides and fluorinated surfaces, Sn(acac)₂ hands one acac to a metal atom, and leaves with one of the surface's halogen atoms", "what_changes": "the surface", "here": "amorphous GaF₃"}, {"series": "On surfaces of GaF₃, Sn(acac)₂ hands one acac to a metal atom, and leaves with one of the surface's halogen atoms", "what_changes": "the face or the site", "here": "amorphous GaF₃"}], "method": {"slab": "The slab is the lowest of 16 melts that were quenched within about 25 ps by the learned potential PET-MAD with D3(BJ). Both its sides were relaxed in r²SCAN+rVV10 before its lowest atoms were held. For this record DFT relaxed all but the 37 held atoms of the slab's 96 (Ga₂₄F₇₂), in a periodic cell of 11.80 by 11.80 Å at 90° (1.39 nm²) that is 27.5 Å high.", "dft": "Plane-wave PAW DFT, with a cutoff of 570 eV (around which the plane waves fade out), the Γ point alone, Gaussian smearing of 0.02 eV and a dipole correction. Each gas is one molecule in a box, at the same cutoff. Structures were converged on r²SCAN+rVV10's own forces, to 0.03 eV/Å unless a doubt says otherwise, by our optimiser, in which a learned potential only chooses the next point. Each energy is then a single point with a search for lower electronic states, magnetic ones included. The values in HSE06-D3(BJ), rev-vdW-DF2, RPBE and ωB97M-V are such single points on r²SCAN+rVV10's structures, and not those methods' own minima or saddles. RPBE has no dispersion term, so can put a state that dispersion binds, as it does a large adsorbed molecule, far too high.", "search": "Paths were searched with the potential PET-MAD (PET-MAD-S 1.6, learned from r²SCAN without spin), with D3(BJ) added. From 60 choices of reacting atoms it relaxed 336 poses with the bonds half made, tried to climb from 66 of them to saddles, and drove the bonds from 30 other starts, and found 23 paths, repeats included. The choices were of these sorts: Sn goes to a terminal F of the same Ga atom; Sn goes to a bridging F of the same Ga atom; Sn goes to a bridging F that isn't bonded to that Ga atom; Sn goes to a terminal F that isn't bonded to that Ga atom. 4 of the lowest paths were then tried in the DFT run that was kept. The record gives one that runs downhill from the gas if there is one, and otherwise the lowest, preferring those without side reactions. Each saddle has a negative curvature in DFT, and was followed down on both sides. A lower path, or another reaction altogether, may exist. Any barrier between the gas and the path's start wasn't searched for in DFT. Where a path's products lie above its saddle, it was ranked mostly by their energy in the potential. The potential also searched for deeper bound states, from about 30 starts in which the ligand had already passed.", "zero_point_terms": "They are harmonic, from the vibrations of 13 atoms at and around the reacting bonds, with all the others held. None is given for a value whose free molecule isn't wholly among those atoms.", "warnings": "The optimiser's points go through the program's interface for dynamics, which can warn of a trajectory's energy whenever the search jumps to an unrelated structure. A real change of electronic state at a given structure shows against its single point, and is then listed as a doubt."}, "known_errors": ["This sort missed our check against the temperatures at which chlorosilanes begin to exchange Cl for F on fluoride powders, which tests only an order. Over 14 cases, the path's highest point over the free reagent in r²SCAN+rVV10 put 16 of 22 like pairs (73%) in the measured order, where the mark was 75% and chance gives 50%. No other reagent or sort of surface was tested. Si(CH₃)₄, which doesn't react, lay above SiCl₄ on 5 of the 5 fluorides that have both values, where the mark was 5 of 6. No single step's measured barrier was found.", "A search with twice the effort and another seed led DFT to a highest saddle or a product over 0.1 eV lower in 8 of 28 repeated cases (by up to 1.19 eV), and to another sort of outcome in 3. On bare oxides alone, it found a lower one in 4 of 7. A finer k-mesh changed 14 cases' energies by 0.003 eV on average (0.4% of their mean size), and by at most 0.01.", "Molecules and crystals passed our check of the changes between like cases, against measured or tabulated enthalpies, which include the vibrations that these energies lack. r²SCAN+rVV10's mean errors, with their shares of the enthalpies' mean size, were 0.17 eV (5%) for 19 sublimations of halides, 0.10 eV (9%) for 13 gaseous dimers and adducts, 0.31 eV (33%) for 9 gas reactions that each exchange two to four F for Cl (half of it from InF₃ alone) and 0.33 eV (35%) for 4 reactions that form gaseous acetylacetonates. In the first two groups its values mostly lie above the enthalpies. On r²SCAN+rVV10's structures the four shares were 4, 8, 50 and 52% in HSE06-D3(BJ); 11, 10, 39 and 46% in rev-vdW-DF2; 43, 42, 41 and 53% in RPBE; 4, 5, 35 and 24% in ωB97M-V.", "Energies are electronic ones, extrapolated to no smearing, with no zero-point, thermal or entropy terms and no spin–orbit coupling. They hold for this slab and coverage, and the slab's size wasn't varied for this case."], "doubts": ["An amorphous surface has many unlike sites, and this is one site of one small model.", "Some of these results are doubtful; see the notes after them."], "reacting_bonds": {"site_and_mechanism": "Sn goes to a terminal F of the same Ga atom", "bonds_to_form": ["O104–Ga78", "Sn97–F61"], "bonds_to_break": ["Sn97–O98", "Sn97–O104"], "bonds_free_to_break_or_stay": ["F61–Ga78"]}, "outcome": "Two saddles were found on the path. This path's largest rise is from the path's end to the products apart. Off this path, a larger rise is the leaving molecule's desorption (with any later settling of the surface), after the exchange, from the most strongly bound state that a separate search found.", "values": [{"quantity": "barrier", "definition": "The energy of saddle 1 less that of the path's start. It's the path's largest rise from a minimum to a later saddle.", "eV": {"r²SCAN+rVV10": 0.6, "HSE06-D3(BJ)": 0.73, "rev-vdW-DF2": 0.65, "RPBE": 1.16, "ωB97M-V": 0.62}, "agreement": "The slab's 4 methods with dispersion span 0.13 eV, or 22% of r²SCAN+rVV10's value.", "zero_point_term_to_add_eV": {"r²SCAN+rVV10": -0.01}}, {"quantity": "saddle's energy from the gas", "definition": "The energy of saddle 1 less that of the reactants apart. It's negative where the saddle lies below the gas's level.", "eV": {"r²SCAN+rVV10": -1.14, "HSE06-D3(BJ)": -0.94, "rev-vdW-DF2": -0.86, "RPBE": 0.62, "ωB97M-V": -1.07}, "agreement": "The slab's 4 methods with dispersion agree on the sign, and span 0.28 eV, or 25% of r²SCAN+rVV10's value. RPBE, without dispersion, has the opposite sign to r²SCAN+rVV10."}, {"quantity": "reverse barrier", "definition": "The energy of saddle 1 less that of the path's end. It's the largest such rise on the way back from the path's end.", "eV": {"r²SCAN+rVV10": 1.17, "HSE06-D3(BJ)": 1.19, "rev-vdW-DF2": 1.07, "RPBE": 1.13, "ωB97M-V": 1.15}, "agreement": "The slab's 4 methods with dispersion span 0.12 eV, or 10% of r²SCAN+rVV10's value.", "zero_point_term_to_add_eV": {"r²SCAN+rVV10": -0.03}}, {"quantity": "largest rise", "definition": "Each method's own largest rise from one state to a later one, between the reactants and the products, among the path's states that it calculated. In r²SCAN+rVV10 it's from the path's end to the products apart.", "eV": {"r²SCAN+rVV10": 1.13, "HSE06-D3(BJ)": 0.97, "rev-vdW-DF2": 0.84, "RPBE": 1.16, "ωB97M-V": 1.05}, "agreement": "The slab's 4 methods with dispersion span 0.29 eV, or 26% of r²SCAN+rVV10's value."}, {"quantity": "adsorption energy", "definition": "The energy of the path's start less that of the reactants apart. It's negative where the gas binds, before it reacts. Only places near the reacting sites were searched.", "eV": {"HSE06-D3(BJ)": -1.67, "rev-vdW-DF2": -1.52, "RPBE": -0.55, "ωB97M-V": -1.69}}, {"quantity": "reaction energy", "definition": "The energy of the products apart less that of the reactants apart. It's negative where the step releases energy. The surface after was relaxed from this path's end, and may not be in its lowest form.", "eV": {"r²SCAN+rVV10": -1.18, "HSE06-D3(BJ)": -1.17, "rev-vdW-DF2": -1.09, "RPBE": -0.89, "ωB97M-V": -1.17}, "agreement": "The slab's 4 methods with dispersion agree on the sign, and span 0.09 eV, or 8% of r²SCAN+rVV10's value. RPBE, without dispersion, has the same sign as r²SCAN+rVV10."}, {"quantity": "reaction energy before anything leaves", "definition": "The energy of the path's end less that of the reactants apart.", "eV": {"r²SCAN+rVV10": -2.31, "HSE06-D3(BJ)": -2.13, "rev-vdW-DF2": -1.93, "RPBE": -0.52, "ωB97M-V": -2.22}, "agreement": "The slab's 4 methods with dispersion agree on the sign, and span 0.38 eV, or 16% of r²SCAN+rVV10's value. RPBE, without dispersion, has the same sign as r²SCAN+rVV10."}, {"quantity": "desorption energy of what leaves", "definition": "The energy of the products apart less that of the path's end. It includes the surface's relaxation afterwards, and no barrier to it was searched for.", "eV": {"r²SCAN+rVV10": 1.13, "HSE06-D3(BJ)": 0.97, "rev-vdW-DF2": 0.84, "RPBE": -0.37, "ωB97M-V": 1.05}, "agreement": "The slab's 4 methods with dispersion agree on the sign, and span 0.29 eV, or 26% of r²SCAN+rVV10's value. RPBE, without dispersion, has the opposite sign to r²SCAN+rVV10."}, {"quantity": "energy of the deepest bound state that a separate search found", "definition": "From the reactants apart. The potential proposed it, and DFT relaxed it. The way into it wasn't calculated. In it the exchange is done, and the molecule that is to leave is still adsorbed. It has the bonds F38–Sn97 2.42, F61–Ga80 1.90, F61–Sn97 2.17, Ga78–O98 1.88, Ga78–O104 1.88, Sn97–O112 2.15 and Sn97–O118 2.10 Å.", "eV": {"r²SCAN+rVV10": -3.22, "HSE06-D3(BJ)": -2.96, "rev-vdW-DF2": -2.77, "RPBE": -1.26, "ωB97M-V": -3.18}, "agreement": "The slab's 4 methods with dispersion agree on the sign, and span 0.45 eV, or 14% of r²SCAN+rVV10's value. RPBE, without dispersion, has the same sign as r²SCAN+rVV10."}, {"quantity": "rise from that state", "definition": "The energy of the leaving gas and the surface after the step, less that state's. It is the leaving molecule's desorption (with any later settling of the surface), after the exchange, from the most strongly bound state that a separate search found. It matters only if the molecule reaches that state. The other values count from the path's own states.", "eV": {"r²SCAN+rVV10": 2.03, "HSE06-D3(BJ)": 1.79, "rev-vdW-DF2": 1.68, "RPBE": 0.37, "ωB97M-V": 2.02}, "agreement": "The slab's 4 methods with dispersion span 0.35 eV, or 17% of r²SCAN+rVV10's value."}], "notes": ["The potential also found a route to the products apart with no saddle, whose top it puts at -1.3 eV, so the gas may be able to leave without crossing this one.", "No rate is given, since the barrier or the vibrations that were calculated don't support one."], "states": {"about": "All of these are r²SCAN+rVV10's, unless a key names another method. An atom's number is its place in the cell, and a bonded neighbour is any atom within about 1.3 times the sum of the covalent radii, which at a saddle can be a mere contact. Energies count from the surface before the step, with any arriving gas far away. An imaginary wavenumber is from DFT's curvature along a direction that the optimiser's model gave, so its size is a lower limit. Stiff vibrations are the harmonic ones above 1300 cm⁻¹, of the atoms around the reacting bonds alone. A slab's gap and edges are those of the whole thin slab at its k-points, surface states and underside included, so they aren't the material's own. Where a molecule has no bound empty level, its LUMO is a state of its box. The dipole is the whole cell's, and is positive where its positive end is on top.", "in_order": [{"state": "the surface before the step", "is": "a minimum", "lengths_Å": {"F61–Ga78": 1.71}, "bonded_neighbours_Å": {"F61": "Ga78 1.71", "Ga78": "F61 1.71, F7 1.83, F3 1.85, F26 1.97, F21 2.09"}, "bader_charges_e": {"F61": -0.69, "Ga78": 2.18}, "gap_eV": {"r²SCAN+rVV10": 4.3, "HSE06-D3(BJ)": 5.83}, "band_edges_from_the_vacuum_eV": {"r²SCAN+rVV10": {"highest_filled": -9.67, "lowest_empty": -5.37}, "HSE06-D3(BJ)": {"highest_filled": -10.86, "lowest_empty": -5.03}}, "dipole_e_Å": -0.21}, {"state": "the arriving gas", "is": "a molecule of SnC₁₀H₁₄O₄", "lengths_Å": {"Sn97–O98": 2.26, "Sn97–O104": 2.15}, "stiff_vibrations_per_cm": [1402, 1562], "bonded_neighbours_Å": {"Sn97": "O104 2.15, O118 2.15, O98 2.26, O112 2.26", "O98": "C99 1.26, Sn97 2.26", "O104": "C102 1.28, Sn97 2.15"}, "bader_charges_e": {"Sn97": 1.45, "O98": -1.24, "O104": -1.25}, "homo_lumo_gap_eV": {"r²SCAN+rVV10": 3.75, "HSE06-D3(BJ)": 4.62}}, {"state": "the path's start", "is": "a minimum", "lengths_Å": {"O104–Ga78": 3.56, "Sn97–F61": 2.55, "Sn97–O98": 2.19, "Sn97–O104": 2.11, "F61–Ga78": 1.79}, "stiff_vibrations_per_cm": [1376, 1540], "bonded_neighbours_Å": {"F61": "Ga78 1.79, Sn97 2.55", "Ga78": "F61 1.79, F7 1.90, F3 1.94, F26 2.07, F21 2.11, O112 1.88", "Sn97": "O104 2.11, O98 2.19, O118 2.19, F61 2.55", "O98": "C99 1.28, Sn97 2.19", "O104": "C102 1.28, Sn97 2.11"}, "bader_charges_e": {"F61": -0.75, "Ga78": 2.18, "Sn97": 1.49, "O98": -1.25, "O104": -1.23, "sum over the atoms from the gas": 0.2}, "gap_eV": {"r²SCAN+rVV10": 1.82, "HSE06-D3(BJ)": 2.63}, "dipole_e_Å": 1.05, "other_bonds_since_the_reactants": "Ga78–O112 formed, and Sn97–O112 parted"}, {"state": "saddle 1", "is": "a saddle", "energy_eV": -1.14, "lengths_Å": {"O104–Ga78": 1.98, "Sn97–F61": 2.24, "Sn97–O98": 2.13, "Sn97–O104": 2.76, "F61–Ga78": 1.89}, "angles_deg": {"Sn97–O104–Ga78": 85, "F61–Ga78–O104": 76, "O98–Sn97–F61": 104, "O104–Sn97–F61": 56, "Ga78–F61–Sn97": 103}, "imaginary_wavenumber_per_cm": 19, "stiff_vibrations_per_cm": [1370, 1526], "bonded_neighbours_Å": {"F61": "Ga78 1.89, Sn97 2.24", "Ga78": "F7 1.89, F61 1.89, F21 1.99, F3 2.05, O112 1.91, O104 1.98", "Sn97": "O98 2.13, O118 2.25, O112 2.38, F61 2.24", "O98": "C99 1.28, Sn97 2.13", "O104": "C102 1.29, Ga78 1.98"}, "bader_charges_e": {"F61": -0.75, "Ga78": 2.17, "Sn97": 1.51, "O98": -1.26, "O104": -1.24}, "gap_eV": {"r²SCAN+rVV10": 2.46, "HSE06-D3(BJ)": 3.29}, "dipole_e_Å": 1.28, "other_bonds_since_the_reactants": "Ga78–O112 formed, and F26–Ga78 parted"}, {"state": "intermediate 1", "is": "a minimum", "energy_eV": -1.68, "lengths_Å": {"O104–Ga78": 1.91, "Sn97–F61": 2.29, "Sn97–O98": 2.12, "Sn97–O104": 3.87, "F61–Ga78": 1.83}, "other_bonds_since_the_reactants": "Ga78–O112 formed, and F26–Ga78 parted"}, {"state": "saddle 2", "is": "a saddle", "energy_eV": -1.55, "lengths_Å": {"O104–Ga78": 1.83, "Sn97–F61": 2.33, "Sn97–O98": 2.43, "Sn97–O104": 4.44, "F61–Ga78": 1.79}, "angles_deg": {"Sn97–O104–Ga78": 41, "F61–Ga78–O104": 125, "O98–Sn97–F61": 66, "O104–Sn97–F61": 44, "Ga78–F61–Sn97": 105}, "imaginary_wavenumber_per_cm": 28, "stiff_vibrations_per_cm": [1375, 1564], "bonded_neighbours_Å": {"F61": "Ga78 1.79, Sn97 2.33", "Ga78": "F61 1.79, F3 1.87, F21 1.98, O104 1.83, O112 1.95", "Sn97": "O118 2.16, O112 2.34, O98 2.43, F26 2.31, F61 2.33", "O98": "C99 1.26, Sn97 2.43", "O104": "C102 1.31, Ga78 1.83"}, "bader_charges_e": {"F61": -0.74, "Ga78": 2.15, "Sn97": 1.56, "O98": -1.24, "O104": -1.25}, "gap_eV": {"r²SCAN+rVV10": 2.75, "HSE06-D3(BJ)": 3.59}, "dipole_e_Å": 1.41, "other_bonds_since_the_reactants": "F26–Sn97 and Ga78–O112 formed, and F7–Ga78 and F26–Ga78 parted"}, {"state": "the path's end", "is": "a minimum", "energy_eV": -2.31, "lengths_Å": {"O104–Ga78": 1.9, "Sn97–F61": 2.19, "Sn97–O98": 3.42, "Sn97–O104": 4.97, "F61–Ga78": 1.84}, "stiff_vibrations_per_cm": [1386, 1545], "bonded_neighbours_Å": {"F61": "Ga78 1.84, Sn97 2.19", "Ga78": "F61 1.84, F3 1.93, F21 1.98, O104 1.90, O98 1.92, O112 2.08", "Sn97": "F26 2.13, F61 2.19, O118 2.17, O112 2.33", "O98": "C99 1.28, Ga78 1.92", "O104": "C102 1.29, Ga78 1.90"}, "bader_charges_e": {"F61": -0.74, "Ga78": 2.15, "Sn97": 1.54, "O98": -1.24, "O104": -1.23}, "gap_eV": {"r²SCAN+rVV10": 3.04, "HSE06-D3(BJ)": 3.89}, "dipole_e_Å": 1.78, "other_bonds_since_the_reactants": "F26–Sn97, Ga78–O98 and Ga78–O112 formed, and F7–Ga78 and F26–Ga78 parted"}, {"state": "the surface after the step", "is": "a minimum", "lengths_Å": {"O104–Ga78": 1.87}, "stiff_vibrations_per_cm": [1379, 1544], "bonded_neighbours_Å": {"Ga78": "O104 1.87, O98 1.88, F7 1.89, F3 1.92, F26 2.02, F21 2.15", "O98": "C99 1.28, Ga78 1.88", "O104": "C102 1.29, Ga78 1.87"}, "bader_charges_e": {"Ga78": 2.16, "O98": -1.22, "O104": -1.22}, "gap_eV": {"r²SCAN+rVV10": 2.92, "HSE06-D3(BJ)": 3.79}, "band_edges_from_the_vacuum_eV": {"r²SCAN+rVV10": {"highest_filled": -6.77, "lowest_empty": -3.85}, "HSE06-D3(BJ)": {"highest_filled": -7.27, "lowest_empty": -3.48}}, "dipole_e_Å": 0.97, "other_bonds_since_the_reactants": "Ga78–O98 formed"}, {"state": "the leaving gas", "is": "a molecule of SnC₅H₇O₂F", "lengths_Å": {"Sn97–F61": 1.96}, "bonded_neighbours_Å": {"F61": "Sn97 1.96", "Sn97": "F61 1.96, O112 2.13, O118 2.13"}, "bader_charges_e": {"F61": -0.76, "Sn97": 1.44}, "homo_lumo_gap_eV": {"r²SCAN+rVV10": 3.84, "HSE06-D3(BJ)": 4.66}}]}, "structures": {"about": "Positions in Å of the reacting groups and the atoms that hold them, with the vacuum along +z. The minima and saddles are r²SCAN+rVV10's. The slab is periodic in its plane, so two bonded atoms may be printed a cell apart.", "the path's start": "F3 10.75 13.14 14.30; F7 8.61 12.70 12.56; F21 9.48 10.88 14.25; F26 8.47 14.88 14.08; F61 7.12 12.44 14.66; Ga78 8.84 12.87 14.44; Sn97 6.49 12.07 17.11; O98 5.16 10.70 18.16; C99 4.85 9.49 17.87; C100 3.70 8.91 18.62; C101 5.52 8.71 16.91; C102 6.63 9.12 16.18; C103 7.29 8.17 15.23; O104 7.18 10.28 16.23; H105 3.60 7.84 18.47; H106 2.78 9.40 18.27; H107 3.81 9.14 19.68; H108 5.15 7.71 16.74; H109 7.23 8.59 14.22; H110 6.82 7.19 15.24; H111 8.35 8.08 15.47; O112 8.99 12.97 16.31; C113 9.64 13.72 17.16; C114 10.48 14.84 16.65; C115 9.57 13.46 18.52; C116 8.88 12.41 19.16; C117 9.18 12.13 20.60; O118 8.01 11.65 18.64; H119 11.41 14.44 16.22; H120 10.75 15.52 17.46; H121 9.98 15.39 15.86; H122 10.19 14.08 19.15; H123 9.93 12.81 21.02; H124 9.54 11.10 20.69; H125 8.26 12.19 21.18", "saddle 1": "F3 10.69 12.89 14.31; F7 8.43 12.60 12.87; F21 9.61 10.65 14.28; F26 8.46 15.42 14.09; F61 7.11 13.32 14.97; Ga78 8.74 12.39 14.73; Sn97 6.98 13.54 17.20; O98 5.68 11.97 17.80; C99 5.19 10.85 17.42; C100 3.96 10.42 18.16; C101 5.68 10.05 16.39; C102 6.82 10.27 15.62; C103 7.06 9.37 14.46; O104 7.68 11.20 15.90; H105 3.64 9.42 17.89; H106 3.15 11.12 17.92; H107 4.14 10.50 19.23; H108 5.08 9.19 16.13; H109 7.26 9.95 13.55; H110 6.21 8.72 14.28; H111 7.94 8.75 14.65; O112 9.19 13.26 16.37; C113 10.03 14.09 16.96; C114 10.92 14.96 16.15; C115 10.05 14.14 18.34; C116 9.28 13.31 19.20; C117 9.69 13.16 20.63; O118 8.25 12.68 18.84; H119 11.80 14.41 15.81; H120 11.27 15.80 16.75; H121 10.40 15.34 15.28; H122 10.78 14.79 18.80; H123 10.49 13.85 20.91; H124 10.05 12.13 20.77; H125 8.83 13.29 21.28", "saddle 2": "F3 10.97 12.81 14.43; F7 8.59 12.74 12.63; F21 9.55 10.60 14.36; F26 8.01 15.50 14.29; F61 7.69 12.32 15.01; Ga78 9.44 12.29 15.38; Sn97 6.92 14.31 15.94; O98 7.73 12.71 17.58; C99 7.42 11.55 17.94; C100 5.99 11.28 18.32; C101 8.36 10.49 18.01; C102 9.66 10.50 17.54; C103 10.60 9.38 17.82; O104 10.20 11.45 16.82; H105 5.87 10.34 18.86; H106 5.41 11.21 17.40; H107 5.59 12.11 18.90; H108 8.04 9.58 18.50; H109 10.77 8.82 16.89; H110 10.22 8.70 18.58; H111 11.56 9.78 18.12; O112 9.26 14.12 16.04; C113 10.14 14.96 16.53; C114 11.58 14.62 16.46; C115 9.79 16.19 17.06; C116 8.50 16.71 17.23; C117 8.37 18.16 17.58; O118 7.42 16.05 17.12; H119 11.76 13.55 16.61; H120 12.14 15.19 17.20; H121 11.98 14.90 15.48; H122 10.62 16.84 17.29; H123 9.16 18.48 18.25; H124 7.39 18.36 18.01; H125 8.47 18.73 16.65", "the path's end": "F3 10.95 12.92 14.51; F7 8.67 12.64 12.34; F21 9.56 10.57 14.43; F26 8.23 15.55 14.25; F61 8.20 12.88 14.81; Ga78 9.63 12.12 15.67; Sn97 7.41 14.57 15.96; O98 8.33 11.42 16.89; C99 8.52 10.52 17.78; C100 7.29 10.01 18.46; C101 9.78 10.02 18.13; C102 10.98 10.42 17.54; C103 12.27 9.85 18.01; O104 11.08 11.28 16.59; H105 7.51 9.33 19.27; H106 6.67 9.50 17.71; H107 6.70 10.86 18.82; H108 9.83 9.27 18.91; H109 12.71 9.26 17.21; H110 12.15 9.25 18.91; H111 12.98 10.67 18.20; O112 9.58 14.00 16.56; C113 10.57 14.82 16.85; C114 11.96 14.28 16.87; C115 10.41 16.17 17.10; C116 9.22 16.92 17.08; C117 9.28 18.39 17.32; O118 8.07 16.43 16.88; H119 11.99 13.21 17.03; H120 12.54 14.80 17.64; H121 12.43 14.50 15.91; H122 11.32 16.72 17.27; H123 10.27 18.72 17.63; H124 8.53 18.67 18.06; H125 9.03 18.89 16.38", "the deeper bound state": "F3 10.84 13.08 14.27; F7 8.57 12.70 12.64; F21 9.49 10.87 14.28; F26 8.46 14.90 14.13; F38 10.48 17.82 14.62; F61 13.11 19.13 15.02; Ga78 8.95 12.89 14.47; Ga80 13.78 18.27 13.47; Sn97 11.49 19.01 16.47; O98 7.19 12.35 14.88; C99 6.51 12.88 15.84; C100 5.04 12.63 15.77; C101 7.07 13.63 16.87; C102 8.44 13.82 17.04; C103 8.97 14.57 18.22; O104 9.34 13.36 16.25; H105 4.53 12.95 16.67; H106 4.85 11.57 15.59; H107 4.65 13.17 14.91; H108 6.40 14.05 17.61; H109 9.66 13.92 18.77; H110 8.19 14.92 18.88; H111 9.56 15.42 17.85; O112 13.22 19.23 17.73; C113 14.22 18.44 17.72; C114 15.53 19.06 18.08; C115 14.15 17.08 17.40; C116 12.98 16.41 17.05; C117 13.00 14.93 16.84; O118 11.84 16.97 16.84; H119 16.34 18.34 18.14; H120 15.44 19.60 19.02; H121 15.76 19.80 17.31; H122 15.06 16.50 17.46; H123 12.03 14.50 17.09; H124 13.80 14.44 17.40; H125 13.16 14.76 15.78"}, "notes_on_the_results": {"doubts": ["Off the path, the search met a minimum at -1.93 eV in r²SCAN+rVV10, in which bonds have already changed (Sn97–O98 parted). So there may be an easier way, and no value counts from it.", "DFT also converged a saddle 0.20 eV lower, on a proposed path that the kept run didn't follow. That may belong to only a part of the step or lead to a poorer product, or the barrier may be that much lower."]}, "run_times": ["search for a molecule's low forms with the learned potential OrbMol-v2, 2 runs (16 to 29 atoms): 108 to 932 s each on 8 vCPUs (AMD EPYC).", "search for the step's paths with the learned potential PET-MAD and D3(BJ), 2 runs (125 atoms): 4,177 to 9,252 s each on 16 vCPUs (AMD EPYC, Intel Xeon).", "r²SCAN+rVV10 relaxation, with the learned potential PET-MAD choosing the steps, 17 runs (96 to 125 atoms): 62 to 853 s each on 16 vCPUs (AMD EPYC, AMD EPYC 9755, Intel Xeon, Intel Xeon 6975P-C).", "r²SCAN+rVV10 single point, with a search for lower electronic states, 22 runs (96 to 125 atoms): 58 to 148 s each on 16 vCPUs (AMD EPYC, AMD EPYC 9755, Intel Xeon, Intel Xeon 6975P-C).", "r²SCAN+rVV10 relaxation of a molecule in the DFT code, with the learned potential PET-MAD choosing the steps, 2 runs (29 atoms): 73 to 370 s each on 16 vCPUs (AMD EPYC).", "r²SCAN+rVV10 single point of a molecule in the DFT code, with a search for lower electronic states, 2 runs (29 atoms): 47 s each on 16 vCPUs (AMD EPYC).", "r²SCAN+rVV10 search for saddles and their ends in the DFT code, with the learned potential PET-MAD choosing the steps, 2 runs (125 atoms): 8,463 to 10,886 s each on 16 vCPUs (AMD EPYC, Intel Xeon 6975P-C).", "search for the lowest product with the learned potential PET-MAD and D3(BJ) (125 atoms): 533 s on 16 vCPUs (Intel Xeon).", "r²SCAN+rVV10 relaxation of a molecule in the DFT code, with the learned potential PET-MAD choosing the steps, 3 runs (16 atoms): 44 to 56 s each on 8 vCPUs (AMD EPYC, AMD EPYC 9755, Intel Xeon 6975P-C).", "r²SCAN+rVV10 single point of a molecule in the DFT code, with a search for lower electronic states, 4 runs (16 atoms): 53 to 68 s each on 8 vCPUs (AMD EPYC, AMD EPYC 9755, Intel Xeon 6975P-C).", "rev-vdW-DF2 single point of a molecule in the DFT code, with a search for lower electronic states, 2 runs (29 atoms): 32 to 41 s each on 16 vCPUs (AMD EPYC).", "RPBE single point of a molecule in the DFT code, with a search for lower electronic states, 2 runs (29 atoms): 17 to 22 s each on 16 vCPUs (AMD EPYC, Intel Xeon).", "HSE06-D3(BJ) single point of a molecule in the DFT code, with a search for lower electronic states, 4 runs (16 to 29 atoms): 10 to 19 s each on one H200.", "ωB97M-V single point of a molecule in the DFT code, with a search for lower electronic states, 2 runs (16 to 29 atoms): 19 to 26 s each on one H100.", "rev-vdW-DF2 single point of a molecule in the DFT code, with a search for lower electronic states, 2 runs (16 atoms): 34 to 44 s each on 8 vCPUs (AMD EPYC).", "RPBE single point of a molecule in the DFT code, with a search for lower electronic states, 2 runs (16 atoms): 20 to 27 s each on 8 vCPUs (AMD EPYC).", "rev-vdW-DF2 single point, with a search for lower electronic states, 6 runs (96 to 125 atoms): 30 to 101 s each on 16 vCPUs (AMD EPYC, AMD EPYC 9755, Intel Xeon).", "RPBE single point, with a search for lower electronic states, 6 runs (96 to 125 atoms): 32 to 73 s each on 16 vCPUs (AMD EPYC, AMD EPYC 9755, Intel Xeon, Intel Xeon 6975P-C).", "HSE06-D3(BJ) single point, with a search for lower electronic states, 6 runs (96 to 125 atoms): 13 to 26 s each on one H100.", "ωB97M-V single point, with a search for lower electronic states, 6 runs (96 to 125 atoms): 29 to 63 s each on one H100.", "r²SCAN+rVV10 force constants by finite differences in the DFT code, 10 runs (29 to 125 atoms): 400 to 1,614 s each on 16 vCPUs (AMD EPYC, AMD EPYC 9755, Intel Xeon, Intel Xeon 6975P-C).", "r²SCAN+rVV10 force constants by finite differences in the DFT code (16 atoms): 155 s on 8 vCPUs (AMD EPYC).", "rev-vdW-DF2 single points on 5 structures in the DFT code, with a search for lower electronic states (125 atoms): 391 s on 16 vCPUs (Intel Xeon 6975P-C).", "RPBE single points on 5 structures in the DFT code, with a search for lower electronic states (125 atoms): 361 s on 16 vCPUs (Intel Xeon 6975P-C).", "HSE06-D3(BJ) single points on 5 structures in the DFT code, with a search for lower electronic states (125 atoms): 96 s on one H100.", "ωB97M-V single points on 5 structures in the DFT code, with a search for lower electronic states (125 atoms): 230 s on one H100.", "search for bound states with the learned potential PET-MAD and D3(BJ) (125 atoms): 834 s on 16 vCPUs (AMD EPYC).", "search for low forms with the learned potential PET-MAD and D3(BJ) (109 atoms): 1,612 s on 16 vCPUs (AMD EPYC).", "r²SCAN+rVV10 relaxation of a molecule in the DFT code, with the learned potential OrbMol-v2 choosing the steps, 2 runs (16 to 29 atoms): 28 to 823 s each on 16 vCPUs (AMD EPYC).", "ωB97M-V single point of a molecule in the DFT code, with a search for lower electronic states, 2 runs (16 to 29 atoms): 23 to 29 s each on one H200."]}